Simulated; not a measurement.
{"formula": "La8PdPt5", "space_group": "I-4", "property": "orbital make-up of the electronic states", "method": {"name": "r²SCAN, with Löwdin's projections of the states", "program": "our DFT code", "known_error": "In our tests on 61 crystals, our DFT code and VASP agreed within 0.05 eV on a centre and 1 point on a share nine times in ten, but another choice of orbitals often changes a share by 10 to 60% of itself, and typically moves a centre by 0.1 eV, or by 0.3 for an early metal's d and 0.7 for a metal's p."}, "notes": ["Our DFT code projects the states on free atoms' orbitals, made orthogonal by Löwdin's method, and our own script averages over energy, so counts and shares are approximate.", "A shell's centre is the mean energy of the middle 80% of its filled states, over all its element's atoms, and its marks are the means around their 10% and 90% points. Its count includes its share of the bonds, so a formally empty shell has one too.", "Energies are from the Fermi level, and states are counted down to −12 eV, or −17 for La 5d. A shell may have gaps between its marks, so its centre is a mean and needn't be a level. Weight in a distant band can pull a mark far out, and the centre too.", "Densities of states are of both spins, and are converged to about 5%, except beside narrow peaks and in dips. Those at the Fermi level are averaged over about 0.1 eV, so beside a steep edge they take in its tail.", "The rest of the states lies in shells that aren't named, such as most elements' outer s, or in no orbital, as between the atoms. Most metals' empty p shells aren't projected on, so their neighbours' counts and shares take in part of that weight.", "The d shell of La is wide enough to take in part of the neighbours' states, so its weight in the filled states and at the Fermi level can be too high.", "The f shell of La is empty in the free atom, so its count is mixed in from other states, and its weight in the filled states and at the Fermi level depends much on the projection.", "These states are calculated without spin–orbit coupling, which would split Pt 5d."], "values": {"filled_shells": {"La 5d": {"electrons_per_atom": 2.1, "centre_eV": -2.47, "lower_mark_eV": -4.3, "upper_mark_eV": -0.2}, "La 4f": {"electrons_per_atom": 0.2, "centre_eV": -2.42, "lower_mark_eV": -4.0, "upper_mark_eV": -0.1}, "Pd 4d": {"electrons_per_atom": 9.2, "centre_eV": -3.48, "lower_mark_eV": -4.1, "upper_mark_eV": -3.1}, "Pt 5d": {"electrons_per_atom": 8.9, "centre_eV": -3.65, "lower_mark_eV": -4.3, "upper_mark_eV": -3.2}}, "states_at_the_fermi_level_per_eV_per_atom": 1.06, "mean_states_per_eV_per_atom_in_ranges_from_the_fermi_level": {"−1.5 to 0 eV": 0.57, "−0.3 to 0 eV": 0.88, "0 to 0.3 eV": 1.15, "0 to 1.5 eV": 1.21}, "shares_at_the_fermi_level_percent": {"La 5d": 68, "La 4f": 9, "Pt 5d": 5, "Pd 4d": 1, "the rest": 17}, "states_at_the_fermi_level_per_eV_per_atom_of_its_element": {"La 5d": 1.27, "La 4f": 0.17, "Pd 4d": 0.16, "Pt 5d": 0.16}}, "structure": {"cell": {"a": 9.173, "c": 9.129}, "sites": [["La", "8g", 0.0564, 0.3103, 0.9324], ["La", "8g", 0.0599, 0.1947, 0.3204], ["Pd", "2a", 0, 0, 0], ["Pt", "2c", 0, 0.5, 0.25], ["Pt", "8g", 0.1263, 0.2493, 0.6273]], "relaxed_in": "r²SCAN", "starting_structure": "a calculated one from the Alexandria database"}, "ground_state": {"method": "r²SCAN", "program": "our DFT code", "energy_above_hull_meV_per_atom": 16, "magnetic_order": "none"}, "notes_on_the_results": {"notes": ["Within 1.5 eV of the Fermi level the density of states, per eV and atom and averaged over about 0.1 eV, is highest (1.63) at +0.95 eV. Within 1.5 eV of the Fermi level it is lowest (0.15) at the lower end of that range."]}, "run_times": {"this_property": ["Our DFT code, r²SCAN single point with density of states (14 atoms, 6×6×6 k-mesh, 10×10×10 k-mesh for the density of states): 1.9 min on 16 vCPUs (AMD EPYC)."]}}